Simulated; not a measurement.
{"formula": "Mg3Pt4In", "space_group": "I4/mmm", "property": "optical response and colour of a metal", "method": {"name": "r²SCAN", "program": "dft", "known_error": "In our tests on 21 metals, its reflectance near 633 nm missed the measured one by 4 percentage points in the median, but by 19 to 28 in copper, TiN and AuAl₂, and in an earlier test by 38 in VN."}, "notes": ["The spectrum is that of independent particles, without local fields or spin–orbit coupling. The free electrons' damping isn't calculated, but taken as 0.1 eV. The transitions between bands are smeared by 0.1 eV, and their lifetimes, which would smooth peaks and dips, are left out.", "A reflectance is a flat surface's at normal incidence, and the colour is that of its mirror reflection in daylight. They and ε are means over polarisations. The film is free-standing and has that mean ε, and the sunlight is AM1.5G. The sphere is far smaller than the wavelength, and a value for a range is a mean over photon energy.", "The lowest plasmon is taken as the first energy at which ε₁ rises through zero with an ε₂ under 2, or under 5 if that zero is sharp. The strongest peak of energy loss can lie far higher. Over 8 eV ε₁ often grazes zero, so the plasmon can be many eV wide, and another zero could have counted. Its energy hasn't been tested against measurement."], "values": {"unscreened_plasma_energy_of_free_electrons_eV": 6.64, "least_unscreened_plasma_energy_over_polarisations_eV": 5.85, "polarisation_of_plasmon_and_onset": "along c", "lowest_plasmon_eV": 16.32, "interband_onset_eV": null, "reflectance_percent": {"450 nm": 55, "550 nm": 54, "633 nm": 60, "650 nm": 61}, "permittivity_at_633_nm": {"ε1": -5.8, "ε2": 15}, "interband_ε2": {"0.5 eV": 38, "0.75 eV": 23, "1 eV": 21, "1.25 eV": 17, "1.5 eV": 15, "2 eV": 15, "3 eV": 12, "5 eV": 5.9}, "plasmonic_quality_−ε1/ε2_at_633_nm": 0.38, "colour_CIELAB": {"L*": 79, "a*": 4, "b*": 0, "C*": 4}, "sunlight_absorbed_by_an_opaque_piece_percent": 33, "daylight_through_a_10_nm_film_percent": 29, "width_of_hyperbolic_range_eV": 0.0, "absorption_of_a_small_sphere_in_water_um2_per_um3": {"400 to 700 nm": 18, "700 to 1350 nm": 5.1}, "mean_interband_ε2_from_800_to_2500_nm": 21}, "structure": {"cell": {"a": 4.193, "c": 14.54}, "sites": [["Mg", "2a", 0, 0, 0], ["Mg", "4e", 0, 0, 0.2491], ["Pt", "8g", 0, 0.5, 0.1275], ["In", "2b", 0, 0, 0.5]], "relaxed_in": "r²SCAN", "starting_structure": "a calculated one from the Alexandria database"}, "ground_state": {"method": "r²SCAN", "program": "dft", "energy_above_hull_meV_per_atom": 3, "magnetic_order": "none"}, "notes_on_the_results": {"notes": ["The free electrons' plasma energy is 6.64 eV (5.8 across c and 8.0 along c). The plasmon is given for light polarised along c, where the crystal conducts best. That polarisation's ε₁ first rises through zero at 4.70 eV, but with an ε₂ of 4.6 that is too damped to count as a plasmon. With such a loss a zero counts only if its width is under a fifth of its energy, and this one's width is 2.22 eV. The lowest zero that is sharp, or has little loss, is the plasmon at 16.32 eV.", "For light polarised along c, the ε₂ of the transitions between bands is already over 1 at 0.3 eV, the lowest energy that is looked at, so no onset is given. A clear window, in which it stays under 1 just above the plasmon, is looked for only where the plasmon lies under 5 eV.", "At 633 nm, by axis, ε is −3.5 + 18i across c and −11 + 11i along c. Depending on the polarisation, it reflects 56% across c and 68% along c, a contrast of 13 points by the unrounded values.", "The absorption of a small sphere of it in water has no strong, clear peak between 0.5 and 5 eV, but rises to 69 μm² per μm³ by 5 eV. The sphere's plasmon needs ε₁ near −3.5 and a small ε₂.", "From 7.20 eV to 7.86 eV, ε₁ is negative for one polarisation and positive for another, and that is the widest of several such stretches. But to count as hyperbolic it has to be larger in size than ε₂ in both, and no such range is 0.05 eV wide. Within that stretch it comes nearest at 7.54 eV, where ε is −0.28 + 3.1i across c and 0.30 + 3.4i along c."]}, "run_times": {"this_property": ["r²SCAN single point with independent-particle optics (8 atoms, 512 k-points, 118 bands, k·p interpolation between the k-points): 64 s on 4 vCPUs (AMD EPYC)."]}}